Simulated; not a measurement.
{"formula": "C14H15ClN2", "space_group": "P2_1", "property": "electric field gradients and quadrupole couplings", "method": {"name": "r²SCAN+rVV10", "program": "dft", "known_error": "In our tests on 74 crystals, 83 quadrupole couplings of various elements lay typically 10% from the measured ones, and within 25% four times in five, though small ones can be far off."}, "notes": ["The gradients are for atoms at rest. Vzz is the tensor's principal value of largest size. A coupling is the size of eQVzz/h, for the isotope's tabulated quadrupole moment Q (Stone, IAEA, INDC(NDS)-0833, 2021). A site's number counts its element's sites in the structure's order.", "Our tests had no ²H, and no ¹⁴N in a molecule. Where water or a CH₃, NH₃ or NH₄ group turns, a measured coupling is an average, and can be far smaller.", "The remaining notes are on the crystal's structure and ground state.", "In a crystal of molecules, the gap in r²SCAN+rVV10 was typically 35 to 45% narrower than by G₀W₀ in our tests."], "caution": "Some of these results are doubtful; see the notes after them.", "structure": {"cell": {"a": 7.093, "b": 6.854, "c": 12.884, "beta": 96.84}, "sites": [["C", "2a", 0.0204, 0, 0.2289], ["C", "2a", 0.0236, 0.7803, 0.8852], ["C", "2a", 0.0703, 0.189, 0.2015], ["C", "2a", 0.0916, 0.1872, 0.442], ["C", "2a", 0.1237, 0.3979, 0.83], ["C", "2a", 0.1702, 0.6779, 0.9432], ["C", "2a", 0.2192, 0.1117, 0.3693], ["C", "2a", 0.2199, 0.4897, 0.9172], ["C", "2a", 0.2296, 0.4717, 0.3087], ["C", "2a", 0.237, 0.2574, 0.2771], ["C", "2a", 0.4039, 0.5312, 0.3832], ["C", "2a", 0.4003, 0.7806, 0.6978], ["C", "2a", 0.4241, 0.2144, 0.2311], ["C", "2a", 0.4149, 0.9943, 0.667], ["H", "2a", 0.0122, 0.4268, 0.0922], ["H", "2a", 0.0834, 0.8401, 0.3655], ["H", "2a", 0.0987, 0.5004, 0.3433], ["H", "2a", 0.1618, 0.251, 0.8092], ["H", "2a", 0.2244, 0.5608, 0.2378], ["H", "2a", 0.2747, 0.7565, 0.7375], ["H", "2a", 0.2889, 0.037, 0.6146], ["H", "2a", 0.3349, 0.4157, 0.9641], ["H", "2a", 0.3563, 0.0807, 0.4144], ["H", "2a", 0.3797, 0.6909, 0.6269], ["H", "2a", 0.3922, 0.685, 0.4041], ["H", "2a", 0.417, 0.2915, 0.1561], ["H", "2a", 0.4077, 0.4479, 0.4563], ["H", "2a", 0.4322, 0.0586, 0.2137], ["H", "2a", 0.4187, 0.086, 0.7371], ["N", "2a", -0.0135, 0.2382, 0.4982], ["N", "2a", 0.1369, 0.937, 0.317], ["Cl", "2a", 0.2971, 0.7911, 0.051]], "relaxed_in": "r²SCAN+rVV10", "starting_structure": "a measured one from the Crystallography Open Database"}, "values": {"sites": {"C1": {"Vzz_1e21_V_per_m2": -2.79, "asymmetry": 0.62}, "C2": {"Vzz_1e21_V_per_m2": 2.34, "asymmetry": 0.26}, "C3": {"Vzz_1e21_V_per_m2": 1.91, "asymmetry": 0.5}, "C4": {"Vzz_1e21_V_per_m2": -3.99, "asymmetry": 0.06}, "C5": {"Vzz_1e21_V_per_m2": 1.8, "asymmetry": 0.13}, "C6": {"Vzz_1e21_V_per_m2": 3.42, "asymmetry": 0.83}, "C7": {"Vzz_1e21_V_per_m2": -2.28, "asymmetry": 0.98}, "C8": {"Vzz_1e21_V_per_m2": 2.52, "asymmetry": 0.2}, "C9": {"Vzz_1e21_V_per_m2": -0.7, "asymmetry": 0.94}, "C10": {"Vzz_1e21_V_per_m2": 1.47, "asymmetry": 0.41}, "C11": {"Vzz_1e21_V_per_m2": -0.43, "asymmetry": 0.52}, "C12": {"Vzz_1e21_V_per_m2": -0.57, "asymmetry": 0.55}, "C13": {"Vzz_1e21_V_per_m2": 0.85, "asymmetry": 0.51}, "C14": {"Vzz_1e21_V_per_m2": -0.42, "asymmetry": 0.52}, "H1": {"Vzz_1e21_V_per_m2": 2.86, "asymmetry": 0.07, "isotope": "2H", "quadrupole_coupling_size_MHz": 0.198, "highest_NQR_line_MHz": 0.152}, "H2": {"Vzz_1e21_V_per_m2": 3.29, "asymmetry": 0.16, "isotope": "2H", "quadrupole_coupling_size_MHz": 0.227, "highest_NQR_line_MHz": 0.18}, "H3": {"Vzz_1e21_V_per_m2": 2.7, "asymmetry": 0.03, "isotope": "2H", "quadrupole_coupling_size_MHz": 0.187, "highest_NQR_line_MHz": 0.141}, "H4": {"Vzz_1e21_V_per_m2": 2.9, "asymmetry": 0.08, "isotope": "2H", "quadrupole_coupling_size_MHz": 0.201, "highest_NQR_line_MHz": 0.154}, "H5": {"Vzz_1e21_V_per_m2": 2.68, "asymmetry": 0.02, "isotope": "2H", "quadrupole_coupling_size_MHz": 0.185, "highest_NQR_line_MHz": 0.14}, "H6": {"Vzz_1e21_V_per_m2": 2.76, "asymmetry": 0.02, "isotope": "2H", "quadrupole_coupling_size_MHz": 0.191, "highest_NQR_line_MHz": 0.144}, "H7": {"Vzz_1e21_V_per_m2": 2.76, "asymmetry": 0.02, "isotope": "2H", "quadrupole_coupling_size_MHz": 0.191, "highest_NQR_line_MHz": 0.144}, "H8": {"Vzz_1e21_V_per_m2": 2.87, "asymmetry": 0.07, "isotope": "2H", "quadrupole_coupling_size_MHz": 0.199, "highest_NQR_line_MHz": 0.152}, "H9": {"Vzz_1e21_V_per_m2": 2.68, "asymmetry": 0.04, "isotope": "2H", "quadrupole_coupling_size_MHz": 0.185, "highest_NQR_line_MHz": 0.141}, "H10": {"Vzz_1e21_V_per_m2": 2.72, "asymmetry": 0.02, "isotope": "2H", "quadrupole_coupling_size_MHz": 0.188, "highest_NQR_line_MHz": 0.142}, "H11": {"Vzz_1e21_V_per_m2": 2.78, "asymmetry": 0.02, "isotope": "2H", "quadrupole_coupling_size_MHz": 0.192, "highest_NQR_line_MHz": 0.145}, "H12": {"Vzz_1e21_V_per_m2": 2.72, "asymmetry": 0.03, "isotope": "2H", "quadrupole_coupling_size_MHz": 0.188, "highest_NQR_line_MHz": 0.142}, "H13": {"Vzz_1e21_V_per_m2": 2.7, "asymmetry": 0.03, "isotope": "2H", "quadrupole_coupling_size_MHz": 0.186, "highest_NQR_line_MHz": 0.141}, "H14": {"Vzz_1e21_V_per_m2": 2.75, "asymmetry": 0.02, "isotope": "2H", "quadrupole_coupling_size_MHz": 0.19, "highest_NQR_line_MHz": 0.143}, "H15": {"Vzz_1e21_V_per_m2": 2.7, "asymmetry": 0.01, "isotope": "2H", "quadrupole_coupling_size_MHz": 0.187, "highest_NQR_line_MHz": 0.141}, "N1": {"Vzz_1e21_V_per_m2": -7.7, "asymmetry": 0.09, "isotope": "14N", "quadrupole_coupling_size_MHz": 3.81, "highest_NQR_line_MHz": 2.94}, "N2": {"Vzz_1e21_V_per_m2": -9.91, "asymmetry": 0.38, "isotope": "14N", "quadrupole_coupling_size_MHz": 4.9, "highest_NQR_line_MHz": 4.13}, "Cl": {"Vzz_1e21_V_per_m2": 34.7, "asymmetry": 0.1, "Vzz_axis": "towards a neighbouring C", "isotope": "35Cl", "quadrupole_coupling_size_MHz": 68.5, "highest_NQR_line_MHz": 34.3}}}, "ground_state": {"method": "r²SCAN+rVV10", "program": "dft", "energy_above_hull_meV_per_atom": 207, "magnetic_order": "none"}, "notes_on_the_results": {"notes": ["Among the atoms of Cl, Vzz lies along 2 different directions.", "By Löwdin's projections, Cl's p orbital along the axis of Vzz holds 1.28 electrons, and the two across it 1.94 each on average. These counts move charge from anions to cations, so they compare only between sites with like neighbours, and to about 0.03 electron. In our tests such counts followed large changes of a gradient, but not always those of about 10%.", "Where the asymmetry is near 1, Vzz's sign and axis say little.", "The remaining notes are on the crystal's structure and ground state.", "Its volume ends 6% smaller than in the measured structure from which it began. The calculation leaves out thermal and zero-point expansion."]}, "run_times": {"this_property": ["r²SCAN+rVV10 single point with electric field gradients (64 atoms, 72 k-points): 27 s on 16 vCPUs (AMD EPYC).", "r²SCAN+rVV10 single point (64 atoms, 72 k-points): 38 s on 16 vCPUs (AMD EPYC).", "Together these used 17 vCPU-minutes."]}}